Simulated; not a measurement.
{"formula": "CoZn3", "space_group": "P6_3/mmc", "property": "relaxed structure and formation energy", "method": {"name": "r²SCAN", "program": "dft", "known_error": "On magnetic metals in our tests, it missed measured formation enthalpies by 0.08 eV per atom and volumes by 2% on average. Its competing phases and elements may have used any of our builds. Put on one zero, their energies agreed within 0.13 meV per atom in nine of ten, but about one magnetic run in fifty ended in another state."}, "notes": ["A learned potential took the relaxation's first steps, and DFT finished it. No distortion of lower symmetry was looked for, except any that an order of spins or orbitals brings, so the crystal may be unstable against one.", "The hull is built from a list of measured and predicted phases of these elements, in the same method. Most of those were relaxed by a learned potential and then loosely by DFT, which in a few left the potential's cell as it was.", "In our tests the cohesive energies of 22 transition metals missed by 0.4 eV per atom on average, and a compound carries its elements' errors in proportion.", "The states at the Fermi level are averaged over about 0.1 eV.", "The formation energy is relative to ferromagnetic fcc Co (lower in r²SCAN than its usual form) and hcp Zn.", "The relaxed crystal is itself among the listed phases, one from the Materials Project.", "r²SCAN puts the magnetic metals Cr, Fe and Co too low in energy beside many of their compounds, so one that has been made can seem unstable, most of all where that element is among its competing phases. In our tests, the formation energies of CoSb, Co₂P, Zr₂Co, HfCo₂, FeGe, FeSi and Cr₃Si lay about 0.1 to 0.2 eV per atom above measured ones, but those of Pt's alloys with Cr or Fe (CrPt₃, FePt, FePt₃ and Fe₃Pt) lay about as far below.", "r²SCAN can give a metal moments that are too large, or that the real one lacks, and can choose the wrong order."], "caution": "Some of these results are doubtful; see the notes after them.", "values": {"formation_energy_eV_per_atom": -0.009, "energy_above_hull_meV_per_atom": 58, "cohesive_energy_eV_per_atom": 2.29, "band_gap_eV": 0.0, "states_at_fermi_level_per_eV_per_atom": 0.4, "unenhanced_sommerfeld_coefficient_mJ_per_K2_per_mol_of_atoms": 0.94, "density_g_per_cm3": 8.27, "volume_Å3_per_atom": 12.8, "magnetic_order": "antiferromagnetic", "kind_of_order_is_decided_in_this_method": true, "net_moment_μB_per_formula_unit": 0.0, "dimensions_of_bonding": 3, "is_polar": false, "nearest_neighbours_Å": {"Zn–Zn": 2.58, "Co–Zn": 2.6}, "neighbours": {"Co": "12 Zn (6 at 2.60 and 6 at 2.64 Å) [anticuboctahedron]", "Zn": "8 Zn (2 at 2.58, 4 at 2.63 and 2 at 2.69 Å) and 4 Co (2 at 2.60 and 2 at 2.64 Å) [anticuboctahedron]"}, "shortest_distances_of_other_pairs_Å": {"Co–Co": 3.71}, "lowest_mixture_of_other_formulas": [{"formula": "Co2Zn11", "space_group": "I-43m", "share_of_atoms": 0.609, "formation_energy_eV_per_atom": -0.065, "structure_is_from": "the Materials Project"}, {"formula": "Co2Zn3", "space_group": "P4_132", "share_of_atoms": 0.391, "formation_energy_eV_per_atom": -0.069, "structure_is_from": "our own calculations"}], "energy_above_that_mixture_meV_per_atom": 58}, "structure": {"cell": {"a": 5.274, "c": 4.252}, "sites": [["Co", "2c", "1/3", "2/3", 0.25], ["Zn", "6h", 0.8299, 0.6598, 0.25]], "relaxed_in": "r²SCAN", "before_relaxation": {"source": "a calculated one from the Alexandria database", "space_group": "P6_3/mmc", "cell": {"a": 5.308, "c": 4.255}, "sites": [["Co", "2c", "1/3", "2/3", 0.25], ["Zn", "6h", 0.8287, 0.6574, 0.25]]}}, "notes_on_the_results": {"notes": ["Another structure of this formula, one from the Materials Project in space group I4/mmm, lies 24 meV per atom below the crystal. That structure has a formation energy of −0.033 eV per atom and 12.7 Å³ per atom, and is listed with 4 atoms in its primitive cell. On its own mesh of k-points, that structure's gap is zero in r²SCAN.", "In its magnetic order, a distortion shifts atoms by up to 0.09 Å, which is averaged out in the structure that is given."]}, "run_times": {"relaxation_and_ground_state": ["The learned potential PET-OMat, first guess at the structure, which DFT may not use (8 atoms): 9 s on 4 vCPUs (Intel Xeon).", "r²SCAN single point, 8 runs (8 atoms): from 6 s (441 k-points, light settings) to 22 s (1,200 k-points, spin-polarised) on 4 vCPUs (AMD EPYC), summing to 90 s.", "r²SCAN single point, 9 runs (16 atoms, spin-polarised): from 8 s (245 k-points, light settings) to 18 s (450 k-points) on 16 vCPUs (AMD EPYC), summing to 1.7 min.", "r²SCAN relaxation, 4 runs (spin-polarised): from 8 s (8 atoms, 441 k-points, 6 steps) to 22 s (16 atoms, 240 k-points, 6 steps) on 16 vCPUs (AMD EPYC), summing to 57 s.", "r²SCAN single point with band energies (16 atoms, 450 k-points, bands at 173 k-points, spin-polarised): 41 s on 16 vCPUs (AMD EPYC).", "Together these used 60 vCPU-minutes."]}}